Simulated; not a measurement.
{"material": "amorphous Si₀.₇Al₀.₃O₁.₈₅ on 4H-SiC", "family": "amorphous insulators on GaN and silicon carbide", "design": {"channel": "4H-SiC", "host": "Si", "guest": "Al", "share": 0.3, "nitrogen": 0}, "what": "one cell of amorphous Si₀.₇Al₀.₃O₁.₈₅", "formula": "Al12O74Si28", "method": "Quenched from the melt with the learned potential PET-MAD, which also gave the vibrations, and relaxed with its cell in r²SCAN (our DFT code). The gap with vibrations is from one snapshot, so its difference from the gap at rest is noisy. A gap is at Γ. It passes over one filled level for every 20 anions, and up to as many empty ones that are spread over fewer than ten atoms. The optical permittivity is from r²SCAN in VASP.", "check_against_measurements": {"summary": "Barriers for holes were compared with 18 photoemission values from three groups, mostly of simple oxides on GaN. A change of insulator within one group's values was 0.63 eV off, against 1.03 eV for predicting no change, but among the metal oxides alone it was hardly better than predicting no change. Barriers for electrons failed the same check (1.6 eV off, no better than no change), and oxynitrides, the interface's own dipole and the other properties are unchecked.", "properties": {"barrier for holes": {"bar": "missed, with an error in a change of 0.63 eV, where 0.5 was allowed and predicting no change gives 1.03", "least_change_taken_as_resolved": "0.65 eV"}}, "failed": {"barrier for electrons": "an error in a change of 1.63 eV, against a bar of 0.50 and 1.60 for predicting no change"}}, "known_limit": "Against 12 measured cases on GaN and SiC, ten of this method's conduction edges were within about 0.8 eV, as often high as low. MgO's was about 3 eV too low, and that of an oxide of Al and Ti 1.5 eV too high. So a change in the barrier for electrons between insulators was no better than predicting none.", "caveats": ["By our own rule, a cell is partly crystallised if its cations' strongest Bragg peak is over half a perfect crystal's. Glassy ones have 0.15 to 0.4 of it, and some lie between.", "The hybrid's gaps of these glasses can miss those of real films by about 2 eV either way. Silica's is 9.9 eV against a measured 8.9 (Afanas'ev and Stesmans, 2000), and MgO's barriers on GaN are 2.3 eV for holes and 0.1 for electrons, against a measured 1.2 and 2.8 (Supardan and colleagues, 2019)."], "quench_ps": 13.8, "partly_crystallised": false, "density_g_cm3": 2.446, "optical_permittivity_zz": 2.284, "gap_ev": {"r2scan": 5.439, "hse06": 6.563, "dielectric_dependent_pbe0": 9.28, "dielectric_dependent_pbe0_with_vibrations": 9.005}, "cations": {"Al": {"anions_around": 4.167, "median_bond_angstrom": 1.772}, "Si": {"anions_around": 4.0, "median_bond_angstrom": 1.62}}, "largest_force_left_ev_angstrom": 0.046, "structure_from_learned_potential": {"lattice_angstrom": [[11.599, 0.0, 0.0], [0.0, 11.599, 0.0], [0.0, 0.0, 11.599]], "sites_fractional": [["O", 0.3904, 0.647, 0.4449], ["O", 0.9751, 0.4474, 0.1312], ["O", 0.4422, 0.0935, 0.039], ["Si", 0.2504, 0.2039, 0.5447], ["O", 0.6882, 0.4482, 0.8939], ["Si", 0.4056, 0.1078, 0.899], ["Si", 0.3934, 0.366, 0.8724], ["O", 0.0969, 0.6308, 0.0223], ["Si", 0.9155, 0.0346, 0.7249], ["O", 0.2918, 0.0199, 0.8867], ["O", 0.6753, 0.3916, 0.6623], ["O", 0.841, 0.6031, 0.9802], ["O", 0.956, 0.1609, 0.6792], ["O", 0.7626, 0.4898, 0.4694], ["O", 0.2385, 0.0835, 0.4796], ["Si", 0.7905, 0.4598, 0.3362], ["Al", 0.4947, 0.3241, 0.6174], ["Si", 0.3541, 0.7194, 0.7242], ["O", 0.1595, 0.5332, 0.5233], ["Si", 0.8369, 0.0906, 0.1329], ["O", 0.7959, 0.576, 0.257], ["Al", 0.1796, 0.9635, 0.4168], ["Al", 0.7288, 0.8955, 0.6157], ["Si", 0.6756, 0.6317, 0.2108], ["O", 0.4352, 0.0113, 0.2399], ["O", 0.0625, 0.2534, 0.2137], ["O", 0.2749, 0.7353, 0.076], ["O", 0.5356, 0.4483, 0.5067], ["Si", 0.7388, 0.8834, 0.2179], ["O", 0.349, 0.2316, 0.8796], ["O", 0.7555, 0.9794, 0.1123], ["O", 0.1731, 0.3052, 0.4809], ["Al", 0.1878, 0.4957, 0.984], ["O", 0.1037, 0.0809, 0.0269], ["O", 0.2559, 0.8373, 0.4217], ["O", 0.9519, 0.0388, 0.1936], ["Si", 0.1225, 0.6243, 0.6236], ["O", 0.1269, 0.8601, 0.9623], ["Al", 0.087, 0.1113, 0.1902], ["O", 0.0699, 0.3638, 0.6992], ["O", 0.5037, 0.0815, 0.4297], ["Al", 0.4953, 0.4995, 0.0691], ["O", 0.8685, 0.4173, 0.7761], ["O", 0.2366, 0.6475, 0.6995], ["O", 0.6862, 0.3849, 0.2811], ["Si", 0.1847, 0.4337, 0.4305], ["Si", 0.6192, 0.1184, 0.4985], ["Al", 0.9998, 0.9029, 0.2709], ["Al", 0.4125, 0.9519, 0.1022], ["O", 0.4735, 0.6466, 0.7293], ["O", 0.4369, 0.6121, 0.9946], ["O", 0.0594, 0.2209, 0.8653], ["Si", 0.6065, 0.689, 0.7307], ["O", 0.2373, 0.4506, 0.1194], ["Si", 0.9961, 0.1243, 0.9406], ["Si", 0.0122, 0.3786, 0.2438], ["O", 0.6398, 0.9439, 0.2955], ["O", 0.6584, 0.6668, 0.8605], ["O", 0.4452, 0.4674, 0.2112], ["O", 0.6303, 0.8199, 0.6959], ["O", 0.4631, 0.3761, 0.7527], ["O", 0.5899, 0.1857, 0.6206], ["O", 0.7847, 0.1893, 0.2126], ["O", 0.564, 0.2129, 0.2197], ["Si", 0.0011, 0.4563, 0.7757], ["Al", 0.4351, 0.1628, 0.1799], ["O", 0.3425, 0.7702, 0.8552], ["O", 0.6419, 0.5625, 0.0809], ["O", 0.7727, 0.0169, 0.7219], ["O", 0.8877, 0.1575, 0.0194], ["O", 0.2657, 0.9645, 0.1028], ["Si", 0.3848, 0.7377, 0.9864], ["O", 0.8553, 0.8594, 0.2844], ["Al", 0.9678, 0.5446, 0.0231], ["O", 0.6892, 0.7623, 0.1674], ["Si", 0.679, 0.2459, 0.2825], ["O", 0.3267, 0.2601, 0.2093], ["O", 0.7239, 0.2361, 0.8155], ["Si", 0.2005, 0.9767, 0.9839], ["O", 0.0287, 0.9057, 0.4328], ["O", 0.0236, 0.5761, 0.711], ["O", 0.0639, 0.8005, 0.1756], ["O", 0.1346, 0.0044, 0.2798], ["O", 0.9576, 0.0203, 0.8579], ["Si", 0.738, 0.37, 0.7891], ["O", 0.2814, 0.4496, 0.8797], ["O", 0.1889, 0.18, 0.6712], ["Si", 0.3199, 0.3987, 0.2173], ["O", 0.473, 0.3794, 0.987], ["Si", 0.6615, 0.4917, 0.5632], ["O", 0.313, 0.4426, 0.3604], ["O", 0.6682, 0.6109, 0.6313], ["O", 0.0629, 0.7383, 0.5718], ["O", 0.5789, 0.6095, 0.3051], ["O", 0.9872, 0.9408, 0.6529], ["Si", 0.975, 0.8445, 0.5499], ["Si", 0.5151, 0.9673, 0.3503], ["Si", 0.3702, 0.7813, 0.474], ["Al", 0.6471, 0.1232, 0.7556], ["O", 0.5199, 0.0806, 0.8253], ["Al", 0.4614, 0.5358, 0.3725], ["O", 0.4769, 0.853, 0.4151], ["O", 0.3765, 0.2578, 0.5569], ["O", 0.105, 0.451, 0.3191], ["O", 0.9022, 0.3787, 0.3317], ["O", 0.0446, 0.464, 0.911], ["O", 0.6836, 0.0012, 0.5233], ["Si", 0.7109, 0.5742, 0.9491], ["Si", 0.072, 0.2282, 0.7244], ["O", 0.4703, 0.8375, 0.0331], ["O", 0.3688, 0.8055, 0.6147], ["Si", 0.1377, 0.7616, 0.0673], ["O", 0.688, 0.2087, 0.4176], ["O", 0.8403, 0.8162, 0.5546]]}, "structure_after_r2scan": {"lattice_angstrom": [[11.787, 0.134, 0.184], [0.134, 11.61, 0.029], [0.184, 0.029, 11.383]], "sites_fractional": [["O", 0.3893, 0.6461, 0.4467], ["O", 0.9855, 0.4581, 0.1343], ["O", 0.439, 0.0915, 0.0412], ["Si", 0.2524, 0.1979, 0.541], ["O", 0.6878, 0.4496, 0.8943], ["Si", 0.4064, 0.1079, 0.8993], ["Si", 0.3926, 0.3665, 0.8732], ["O", 0.0944, 0.6338, 0.0162], ["Si", 0.9158, 0.0352, 0.7273], ["O", 0.2962, 0.0216, 0.8862], ["O", 0.685, 0.394, 0.6622], ["O", 0.8397, 0.6016, 0.9749], ["O", 0.9566, 0.1605, 0.6787], ["O", 0.7553, 0.4877, 0.4613], ["O", 0.2433, 0.0792, 0.4723], ["Si", 0.7855, 0.4567, 0.3268], ["Al", 0.4876, 0.3201, 0.6132], ["Si", 0.3514, 0.7221, 0.7268], ["O", 0.1649, 0.5302, 0.5319], ["Si", 0.8379, 0.0898, 0.1334], ["O", 0.7924, 0.5738, 0.2475], ["Al", 0.18, 0.9618, 0.4126], ["Al", 0.7344, 0.8982, 0.6179], ["Si", 0.6739, 0.6338, 0.2067], ["O", 0.4347, 0.0131, 0.2448], ["O", 0.0658, 0.2572, 0.2119], ["O", 0.2707, 0.7277, 0.079], ["O", 0.5345, 0.4433, 0.5079], ["Si", 0.7422, 0.8833, 0.2168], ["O", 0.3502, 0.2325, 0.8806], ["O", 0.764, 0.9777, 0.1081], ["O", 0.1757, 0.301, 0.4799], ["Al", 0.1836, 0.4949, 0.9871], ["O", 0.1046, 0.0783, 0.0275], ["O", 0.2585, 0.8365, 0.4151], ["O", 0.9498, 0.0425, 0.1993], ["Si", 0.1266, 0.6239, 0.6314], ["O", 0.1328, 0.8612, 0.9605], ["Al", 0.0823, 0.1137, 0.1912], ["O", 0.0693, 0.3611, 0.6945], ["O", 0.5077, 0.075, 0.4391], ["Al", 0.498, 0.4996, 0.0656], ["O", 0.872, 0.4139, 0.7812], ["O", 0.2375, 0.6486, 0.7068], ["O", 0.6834, 0.386, 0.2703], ["Si", 0.183, 0.432, 0.4346], ["Si", 0.6207, 0.1183, 0.5002], ["Al", 0.9974, 0.9043, 0.2734], ["Al", 0.4107, 0.9507, 0.1069], ["O", 0.4728, 0.6535, 0.7294], ["O", 0.4387, 0.6109, 0.9899], ["O", 0.0606, 0.2188, 0.8639], ["Si", 0.6038, 0.693, 0.7251], ["O", 0.2365, 0.4555, 0.1238], ["Si", 0.9994, 0.1226, 0.9414], ["Si", 0.0136, 0.3818, 0.2464], ["O", 0.6395, 0.945, 0.293], ["O", 0.66, 0.6683, 0.8534], ["O", 0.4443, 0.47, 0.2115], ["O", 0.629, 0.8237, 0.6903], ["O", 0.4625, 0.3772, 0.75], ["O", 0.589, 0.1879, 0.6236], ["O", 0.777, 0.1859, 0.2117], ["O", 0.5592, 0.2148, 0.2186], ["Si", 0.002, 0.4529, 0.7773], ["Al", 0.4344, 0.1637, 0.1817], ["O", 0.3404, 0.7749, 0.8592], ["O", 0.6395, 0.5675, 0.0772], ["O", 0.7758, 0.0177, 0.7262], ["O", 0.892, 0.1614, 0.022], ["O", 0.2665, 0.9599, 0.1046], ["Si", 0.3826, 0.7354, 0.9899], ["O", 0.8546, 0.861, 0.2864], ["Al", 0.9668, 0.5498, 0.021], ["O", 0.6939, 0.7643, 0.1652], ["Si", 0.6715, 0.248, 0.2786], ["O", 0.3281, 0.2638, 0.2108], ["O", 0.7256, 0.2363, 0.8174], ["Si", 0.2047, 0.9753, 0.9845], ["O", 0.031, 0.9025, 0.433], ["O", 0.0252, 0.5756, 0.7173], ["O", 0.0622, 0.8014, 0.1764], ["O", 0.1307, 0.0055, 0.2783], ["O", 0.9587, 0.0197, 0.8609], ["Si", 0.7424, 0.3698, 0.7891], ["O", 0.2808, 0.4501, 0.8815], ["O", 0.1875, 0.1721, 0.6688], ["Si", 0.3209, 0.4021, 0.2176], ["O", 0.4711, 0.3783, 0.9873], ["Si", 0.6573, 0.4888, 0.5614], ["O", 0.3077, 0.4448, 0.3609], ["O", 0.6601, 0.6124, 0.6216], ["O", 0.069, 0.7382, 0.5769], ["O", 0.5768, 0.6113, 0.303], ["O", 0.9897, 0.9403, 0.6553], ["Si", 0.9791, 0.8423, 0.554], ["Si", 0.5156, 0.9656, 0.3524], ["Si", 0.3689, 0.7811, 0.4723], ["Al", 0.6493, 0.1265, 0.7588], ["O", 0.5234, 0.0804, 0.8273], ["Al", 0.4608, 0.5369, 0.3696], ["O", 0.4774, 0.8495, 0.4142], ["O", 0.3751, 0.2513, 0.5553], ["O", 0.0955, 0.4513, 0.3315], ["O", 0.896, 0.3742, 0.3244], ["O", 0.0457, 0.4604, 0.9129], ["O", 0.6963, 0.007, 0.5232], ["Si", 0.7119, 0.5765, 0.944], ["Si", 0.0709, 0.2254, 0.7205], ["O", 0.4655, 0.8312, 0.0409], ["O", 0.3613, 0.8084, 0.6146], ["Si", 0.1372, 0.7605, 0.0658], ["O", 0.6778, 0.2148, 0.4167], ["O", 0.847, 0.8149, 0.561]]}, "run_times": ["r²SCAN and HSE06 on the channel's crystal in our DFT code (8 atoms): 8 s on 16 vCPUs (Intel Xeon).", "melt, quench and vibrations of the glass with PET-MAD, 6 runs (114 atoms): 998 to 3,211 s each on 4 vCPUs (AMD EPYC, Intel Xeon).", "r²SCAN relaxation of the glass in our DFT code, 6 runs (114 atoms): 89 to 119 s each on 16 vCPUs (AMD EPYC).", "levels of the glass in our DFT code, once with HSE06 and twice with dielectric-dependent PBE0, 6 runs (114 atoms): 182 to 553 s each on 16 vCPUs (AMD EPYC).", "melt and quench of the insulator on the channel with PET-MAD, 10 runs (294 atoms): 1,124 to 1,945 s each on 16 vCPUs (AMD EPYC).", "r²SCAN relaxation of the stack in our DFT code, 10 runs (390 atoms): 142 to 563 s each on 16 vCPUs (AMD EPYC, Intel Xeon)."]}